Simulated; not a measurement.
{"formula": "AcMo3(BO3)4", "space_group": "R32", "property": "band gap", "method": {"name": "HSE06, without phonons or spin–orbit coupling", "program": "dft", "known_error": "In our one test on a magnet of a 4d or 5d metal HSE06's gap was about 2 eV wider than the measured one, and in 44 magnetic insulators of 3d metals it missed by 0.7 eV on average."}, "notes": ["Whether the gap is direct is judged in the zone of the magnetic cell, which is twice as large as the crystal's primitive cell and folds its bands.", "Excitations within a partly filled d shell can absorb light far below this gap.", "Spin–orbit coupling, which is left out, may change this gap.", "An atomic sphere holds only a third to three quarters of a 4d or 5d ion's spin.", "The remaining notes are on the crystal's structure and ground state.", "The gap in r²SCAN+U may be too narrow, but a U on Mo or W can also open a gap in a crystal that is really a metal.", "r²SCAN+U can choose the wrong magnetic order, or give one to a crystal that really has none."], "caution": "Some of these results are doubtful; see the notes after them.", "structure": {"cell": {"a": 9.932, "c": 8.074}, "sites": [["Ac", "3a", 0, 0, 0], ["Mo", "9d", 0.5548, 0, 0], ["B", "3b", 0, 0, 0.5], ["B", "9e", 0.4415, 0, 0.5], ["O", "9e", 0.5818, 0, 0.5], ["O", "9e", 0.8611, 0, 0.5], ["O", "18f", 0.0249, 0.2185, 0.1824]], "relaxed_in": "r²SCAN+U (U = 2.7 eV on Mo)", "starting_structure": "a calculated one from the Alexandria database"}, "values": {"band_gap_eV": 4.02, "gap_type": "indirect, but nearly direct", "least_direct_gap_eV": 4.03, "band_gap_with_spin_orbit_eV": null, "sizes_of_the_largest_moments_within_atomic_spheres_μB": {"Mo": 1.73}}, "ground_state": {"method": "r²SCAN+U", "program": "dft", "energy_above_hull_meV_per_atom": 29, "band_gap_eV": 4.29, "band_gap_with_spin_orbit_eV": 4.27, "magnetic_order": "antiferromagnetic"}, "notes_on_the_results": {"notes": ["HSE06 can hold up moments and open a false gap in a compound of a 4d or 5d metal that is really a metal, as many ruthenates and molybdates are.", "HSE06 with spin–orbit coupling isn't set up here for magnets. The change that the coupling makes in r²SCAN+U would leave a gap of 4.00 eV, but what it does to this partly filled shell there needn't hold in HSE06.", "The remaining notes are on the crystal's structure and ground state.", "In its magnetic order, a distortion shifts atoms by up to 0.01 Å, which is averaged out in the structure that is given.", "A U works against bonds between atoms of Mo or W, and favours moments in their place. In this crystal, atoms of Mo or W have moments, and their polyhedra share edges or faces. Not all such neighbours really bond. But if these do, their moments, their couplings and the gap may be false, and a form with shorter bonds may be more stable. An oxide may also seem much more stable than it is: of 36 with such moments, the U lowered the energy above the hull in 28, and by over 100 meV per atom in 11."]}, "run_times": {"this_property": ["HSE06 single point with band energies (40 atoms, 9 k-points, bands at 3 k-points, spin-polarised): 62 s on 32 vCPUs (AMD EPYC).", "PBEsol+U single point (40 atoms, 9 k-points, spin-polarised): 31 s on 4 vCPUs (Intel Xeon).", "HSE06 single point (40 atoms, 9 k-points, spin-polarised): 28 s on 32 vCPUs (AMD EPYC).", "Together these used 50 vCPU-minutes."]}}